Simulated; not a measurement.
{"formula": "Te2Se", "space_group": "P6_3mc", "property": "infrared spectrum", "method": {"name": "r²SCAN+rVV10, from the harmonic vibrations at Γ and the Born charges, with the response to a field in r²SCAN", "program": "dft", "known_error": "In our tests of r²SCAN on 200 measured infrared and Raman lines of 41 crystals, half of the frequencies were within 1.6% and nine in ten within 7%, soft ones worst, but no intensity was compared with a measurement."}, "notes": ["By symmetry, the optical modes are 3E2, seen in Raman spectra alone; 2A1 + 2E1, seen in both Raman and infrared spectra; and 3B1, seen in neither.", "Only a few kinds of bond are examined in naming a mode's motion, so it may also stretch others.", "The lines are at their harmonic, transverse frequencies. Stability away from Γ wasn't calculated. Intensities are areas, averaged over directions and for a mole of the formula as it's written. A relative one has the largest as 100, and is null where symmetry forbids the line. Brackets give the direction of the field that is absorbed. Only the main shares of the kinetic energy are given.", "The values leave out spin–orbit coupling.", "The remaining notes are on the crystal's structure and ground state.", "Without spin–orbit coupling, a narrow gap in r²SCAN+rVV10 of a compound of Sb, Te, Hg or Tl can be too wide as well as too narrow.", "With spin–orbit coupling a gap in r²SCAN+rVV10 is usually too narrow, so it needn't be nearer the real one than the gap without."], "caution": "Some of these results are doubtful; see the notes after them.", "values": {"infrared_active_lines": 4, "strongest_line_cm-1": 67, "its_intensity_km_per_mol": 2515, "total_intensity_km_per_mol": 2575, "highest_polar_longitudinal_frequency_cm-1": 204, "lines": [{"frequency_cm-1": 20, "symmetry": "E2", "relative_intensity": null, "raman_active": true, "kinetic_energy": "Te 83%, Se 17%"}, {"frequency_cm-1": 40, "symmetry": "B1", "relative_intensity": null, "raman_active": false, "kinetic_energy": "Te 77%, Se 23%"}, {"frequency_cm-1": 67, "symmetry": "E1 (⊥ c)", "relative_intensity": 100, "raman_active": true, "kinetic_energy": "Te 67%, Se 33%", "motion": "stretches Te–Se"}, {"frequency_cm-1": 85, "symmetry": "E2", "relative_intensity": null, "raman_active": true, "kinetic_energy": "Te 60%, Se 40%", "motion": "stretches Te–Se and Te–Te"}, {"frequency_cm-1": 112, "symmetry": "E2", "relative_intensity": null, "raman_active": true, "kinetic_energy": "Te 56%, Se 44%"}, {"frequency_cm-1": 113, "symmetry": "E1 (⊥ c)", "relative_intensity": 0, "raman_active": true, "kinetic_energy": "Te 57%, Se 43%"}, {"frequency_cm-1": 130, "symmetry": "A1 (∥ c)", "relative_intensity": 0, "raman_active": true, "kinetic_energy": "Se 54%, Te 46%"}, {"frequency_cm-1": 136, "symmetry": "B1", "relative_intensity": null, "raman_active": false, "kinetic_energy": "Se 52%, Te 48%"}, {"frequency_cm-1": 201, "symmetry": "A1 (∥ c)", "relative_intensity": 1, "raman_active": true, "kinetic_energy": "Te 77%, Se 23%", "motion": "stretches Te–Te and Te–Se"}, {"frequency_cm-1": 203, "symmetry": "B1", "relative_intensity": null, "raman_active": false, "kinetic_energy": "Te 75%, Se 25%", "motion": "stretches Te–Te and Te–Se"}]}, "structure": {"cell": {"a": 4.07, "c": 12.738}, "sites": [["Te", "2a", 0, 0, 0], ["Te", "2b", "1/3", "2/3", 0.1472], ["Se", "2b", "1/3", "2/3", 0.7738]], "relaxed_in": "r²SCAN+rVV10", "starting_structure": "a calculated one from the Open Quantum Materials Database"}, "ground_state": {"method": "r²SCAN+rVV10", "program": "dft", "energy_above_hull_meV_per_atom": 56, "magnetic_order": "none"}, "notes_on_the_results": {"notes": ["The Born charges, as means over directions and each element's atoms, are 2.35 for Te and −4.70 for Se. A line's dipole needn't follow from the mean Born charges, since their principal values run from −3.10 to 9.49 for Te and from −6.40 to −1.31 for Se.", "The lowest vibration at Γ, at 20 cm⁻¹, is too near zero to tell whether the crystal would distort.", "The remaining notes are on the crystal's structure and ground state.", "The crystal's relaxation began in space group Cmc2_1 with 6 atoms in the primitive cell, and ended within 0.03 Å of the higher symmetry of space group P6_3mc.", "The crystal lies 56 meV per atom above another structure of this formula, one from our own calculations in space group C2, whose strongest bonds, judged by their lengths, form chains."]}, "run_times": {"this_property": ["r²SCAN+rVV10 finite-difference Γ-point phonons with their ground state (6 atoms, 243 k-points): 77 s on 16 vCPUs (AMD EPYC).", "r²SCAN DFPT permittivity and Born charges with their ground state (6 atoms, 243 k-points, 784-point k-mesh for the density and further k-points of its own for the field's response): 88 s on 16 vCPUs (AMD EPYC).", "Together these used 44 vCPU-minutes."]}}